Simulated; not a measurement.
{"formula": "Ag2In2GeSe6", "space_group": "Cc", "property": "an insulator's optical gap, which is its quasiparticle gap less the exciton's binding", "method": {"name": "G₀W₀ with the Wannier–Mott model, starting from the crystal as relaxed in r²SCAN+rVV10", "program": "dft", "as_run": ["Optical gap by G₀W₀, with the Wannier–Mott model in place of the Bethe–Salpeter equation, in the DFT code, from r²SCAN's states on its structure from r²SCAN+rVV10. Spin–orbit coupling, phonons and the ions' screening are left out."], "by_quantity": ["optical gap: G₀W₀ and the Wannier–Mott model, for the lowest exciton, which may be dark or indirect; with the binding by the Wannier–Mott model"], "in_general": "The lowest singlet exciton's binding energy is taken off G₀W₀'s gap from r²SCAN, which copper can make 1 eV too low. Spin–orbit coupling, phonons and the ions' screening are left out. The result missed 45 measured optical gaps above 3 eV by 0.4 eV on average, against HSE06's 0.8. It was 0.3 eV too high in d⁰ and f⁰ oxides under 5 eV, probably partly because our basis is incomplete, and averaged 0.3 too low above 5 eV. The DFT code calculates the quasiparticle levels and solves the equation. Our own scripts extrapolate both in k-points and basis, subtract the binding from the gap, and use the Wannier–Mott formula for an exciton that is too wide.", "caveats": ["No parameter was fitted to measurement, but r²SCAN is G₀W₀'s usual start here because it came nearest to measured gaps in tests, which may have included this crystal."]}, "notes": ["Optical gap by G₀W₀, with the Wannier–Mott model in place of the Bethe–Salpeter equation, in the DFT code, from r²SCAN's states on its structure from r²SCAN+rVV10. Spin–orbit coupling, phonons and the ions' screening are left out."], "structure": {"cell": {"a": 12.758, "b": 7.512, "c": 12.707, "beta": 109.69}, "sites": [["Ag", "4a", 0, 0.0906, 0], ["Ag", "4a", 0.2044, 0.2883, 0.6659], ["In", "4a", 0.0231, 0.4051, 0.3102], ["In", "4a", 0.3406, 0.0632, 0.0084], ["Ge", "4a", 0.2747, 0.2364, 0.2502], ["Se", "4a", 0.0135, 0.2612, 0.4942], ["Se", "4a", 0.1953, 0.0082, 0.8072], ["Se", "4a", 0.1967, 0.2666, 0.0567], ["Se", "4a", 0.2305, 0.4863, 0.3374], ["Se", "4a", 0.3941, 0.2347, 0.6217], ["Se", "4a", 0.4674, 0.2455, 0.2949]], "relaxed_in": "r²SCAN+rVV10", "starting_structure": "a measured one from the Crystallography Open Database"}, "values": {"optical_gap_by_G₀W₀_and_the_Wannier–Mott_model_in_eV": "1.46 (with the binding by the Wannier–Mott model)", "energy_of_the_lowest_direct_exciton_by_G₀W₀_and_the_Wannier–Mott_model_in_eV": 1.46, "excess_of_the_least_direct_gap_over_the_band_gap_by_G₀W₀_before_the_exciton_in_eV": 0, "binding_energy_of_the_exciton_that_the_optical_gap_counts_in_eV": "0.03 (by the Wannier–Mott model)", "band_gap_by_G₀W₀_before_the_exciton_in_eV": 1.49, "is_found_to_have_a_dark_or_weak_lowest_exciton_with_no_bright_line_within_0.4_eV_(counted_as_no_if_its_brightness_isn't_calculated)": false}, "notes_on_the_results": {"notes": ["Band gap by G₀W₀: 1.49 eV, direct, at Γ.", "The bands' curvature at r²SCAN's least direct gap suggests an exciton with a radius of 28 Å, too wide for the equation's k-meshes, so the equation wasn't tried. The Wannier–Mott model stands in, with r²SCAN's masses and an electronic permittivity of 7.61 by perturbation theory. It gives a binding energy of 0.03 eV. The exciton's brightness isn't calculated.", "Optical gap: 1.46 eV, with a numerical error of about 0.07 eV."], "on_the_method": {"caveats": ["The bands' curvature at r²SCAN's least direct gap suggests an exciton with a radius of 28 Å, too wide for the equation's k-meshes, so the equation wasn't tried. The Wannier–Mott model stands in, with r²SCAN's masses and an electronic permittivity of 7.61 by perturbation theory. It gives a binding energy of 0.03 eV."], "uncertainty_of_the_calculation": {"optical gap": "0.07 eV"}}}, "run_times": {"this_calculation": ["G₀W₀@r²SCAN quasiparticle energies with their ground state, 3 runs (22 atoms): from 47 s (4 k-points, 1,476 bands, 100 eV screening cutoff) to 2.0 min (2 k-points, 2,949 bands, 165 eV screening cutoff) on 16 vCPUs (Intel Xeon), summing to 4.3 min.", "G₀W₀@r²SCAN quasiparticle energies with their ground state, 2 runs (22 atoms, 2 k-points): 43 s (1,476 bands, 100 eV screening cutoff) and 1.9 min (1,591 bands, 105 eV screening cutoff) on 4 vCPUs (AMD EPYC).", "G₀W₀@r²SCAN quasiparticle energies with their ground state, 2 runs (22 atoms): 2.3 min (24 k-points, 1,476 bands, 100 eV screening cutoff) and 3.8 min (2 k-points, 5,647 bands, 260 eV screening cutoff) on 60 vCPUs (AMD EPYC).", "r²SCAN+rVV10 single point with band energies, 2 runs (22 atoms, 48 k-points): 18 s (bands at 5 k-points) and 27 s (bands at 3 k-points) on 16 vCPUs.", "r²SCAN single point (22 atoms, 18 k-points): 42 s on 4 vCPUs (AMD EPYC).", "r²SCAN single point (22 atoms, 75 k-points): 28 s on 16 vCPUs (AMD EPYC).", "r²SCAN single point with band energies, 3 runs (22 atoms): from 23 s (48 k-points, bands at 5 k-points) to 80 s (48 k-points, bands at 87 k-points) on 16 vCPUs, summing to 2.9 min.", "r²SCAN DFPT permittivity and Born charges with their ground state (22 atoms, 81 k-points, 240-point k-mesh for the field's response in a reduced basis): 20 min on 32 vCPUs (Intel Xeon).", "r²SCAN+SOC single point with band energies (22 atoms, 30 k-points, with a search for the band edges over many further k-points): 92 s on 16 vCPUs (AMD EPYC).", "Together these used 20 vCPU-hours."]}}